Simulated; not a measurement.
{"formula": "Ca2Au2Sn", "space_group": "C2/c", "property": "plasma frequency and Fermi velocity", "method": {"name": "r²SCAN", "program": "The DFT code and BoltzTraP2 26.3.1", "known_error": "In our tests on 28 metals, its plasma frequencies missed the measured ones by 13% in the median and were mostly too high, most of all in the magnets Fe and FeSn, at 1.7 and 2.6 times the measured."}, "notes": ["BoltzTraP2 interpolated the bands from 1842 irreducible k-points. The sums over the Fermi surface are at 300 K, without spin–orbit coupling. The plasma frequency is Drude's, unscreened. All electrons are taken to have one mean free path λ, which isn't calculated. Correlations that make electrons heavier are left out."], "structure": {"cell": {"a": 10.413, "b": 5.787, "c": 8.358, "beta": 105.79}, "sites": [["Ca", "8f", 0.1528, 0.1458, 0.1509], ["Au", "8f", 0.1352, 0.3696, 0.4905], ["Sn", "4e", 0, 0.6896, 0.25]], "relaxed_in": "r²SCAN", "starting_structure": "a calculated one from the Alexandria database"}, "values": {"plasma_frequency_eV": 2.85, "rms_fermi_velocity_1e5_m_per_s": 5.14, "resistivity_times_mean_free_path_1e-16_ohm_m2": 34.9, "lowest_plasma_frequency_eV": 2.18, "highest_plasma_frequency_eV": 3.51, "resistivity_times_mean_free_path_along_best_axis_1e-16_ohm_m2": 25.2, "resistivity_times_mean_free_path_along_worst_axis_1e-16_ohm_m2": 49.5}, "ground_state": {"method": "r²SCAN", "program": "dft", "energy_above_hull_meV_per_atom": 30, "magnetic_order": "none"}, "notes_on_the_results": {"notes": ["The plasma frequency is 3.51 eV along [10−1], 2.70 at 13° from [101] and 2.18 along b, with a root mean square of 2.85. On their own k-mesh, these sums have 0.28 states per eV and atom at the Fermi level.", "The resistivity times λ is 25.2 × 10⁻¹⁶ Ω m² at 18° from a, 38.3 at 18° from the normal to the ab plane and 49.5 along b, with a harmonic mean of 34.9."]}, "run_times": {"this_property": ["r²SCAN single point with band energies, 8 runs (10 atoms, 200 k-points): from 11 s (bands at 93 k-points) to 46 s (bands at 921 k-points) on 16 vCPUs, summing to 4.2 min.", "BoltzTraP2, band interpolation and Boltzmann transport, 4 runs (10 atoms, 6 bands): from 6 s (268 irreducible k-points) to 25 s (1,842 irreducible k-points) on 4 vCPUs (Intel Xeon), summing to 48 s.", "Together these used 70 vCPU-minutes."]}}